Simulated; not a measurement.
{"formula": "FePdTeO6", "space_group": "P4_2nm", "property": "dielectric response", "method": {"name": "PBEsol+U (U = 3.5 eV on Fe and 3.5 eV on Pd) perturbation theory, at 0 K, in its magnetic order and averaged over that order's domains", "program": "dft", "known_error": "In our tests of PBEsol on magnetic insulators, nearly all with a U, the electronic permittivity was typically 17% above the measured one (17 crystals, whose mean errors ran from 5 to 40%), and the static one typically 15% off, mostly too high, and at worst by about 43% (19, many measured at room temperature), but no tested crystal had a moment on a 4d or 5d metal."}, "notes": ["The indices and the reflectance, at normal incidence, hold well below the gap and above the vibrations, and the polarisability is by Clausius and Mossotti's relation. A single permittivity is a mean over directions, and the single index and the reflectance follow from the mean electronic permittivity. The principal indices are listed lowest first, and the birefringence is their spread.", "Tensors have x along a and y in the plane of a and b, and a Born tensor is that of the atom at its site's listed position, with a row for each direction of the field. An element's sites are numbered in the structure's order.", "The listed frequencies are harmonic, at Γ and transverse, with each degenerate set given once. Stability away from Γ wasn't calculated.", "The static permittivity is for a cell that keeps its shape, so it leaves out any part from a piezoelectric strain.", "The values leave out spin–orbit coupling.", "The remaining notes are on the crystal's structure and ground state.", "r²SCAN+U can choose the wrong magnetic order, or give one to a crystal that really has none."], "caution": "Some of these results are doubtful; see the notes after them.", "values": {"static_permittivity": 20.7, "electronic_permittivity": 12.0, "ionic_permittivity": 8.72, "refractive_index": 3.47, "principal_refractive_indices": [3.448, 3.476, 3.476], "birefringence": 0.028, "reflectance_below_the_gap": 0.305, "electronic_polarisability_Å3_per_formula_unit": 18.9, "static_permittivity_tensor": [[21.2, 0, 0], [0, 21.2, 0], [0, 0, 19.7]], "electronic_permittivity_tensor": [[12.1, 0, 0], [0, 12.1, 0], [0, 0, 11.9]], "born_charges_e": [{"site": "Fe", "mean": 4.4, "tensor": [[4.2, -0.67, 0], [-0.67, 4.2, 0], [0, 0, 4.8]]}, {"site": "Pd", "mean": 2.78, "tensor": [[2.52, -0.81, 0], [-0.81, 2.52, 0], [0, 0, 3.31]]}, {"site": "Te", "mean": 6.08, "tensor": [[5.91, -1.24, 0], [-1.24, 5.91, 0], [0, 0, 6.4]]}, {"site": "O1", "mean": -2.25, "tensor": [[-2.19, -1.11, -0.24], [-1.11, -2.19, -0.24], [0.06, 0.06, -2.38]]}, {"site": "O2", "mean": -2.16, "tensor": [[-1.96, -0.83, -0.02], [-0.83, -1.96, -0.02], [-0.03, -0.03, -2.56]]}, {"site": "O3", "mean": -2.21, "tensor": [[-2.16, -1.15, -0.11], [-1.15, -2.16, -0.11], [-0.08, -0.08, -2.31]]}], "infrared_active_frequencies_cm-1": [108, 147, 208, 216, 245, 260, 264, 273, 297, 300, 446, 449, 480, 493, 502, 530, 549, 555, 566, 591, 652, 674], "permittivity_that_each_adds": [0.01, 0.06, 0.91, 1.01, 0.76, 0.0, 0.29, 0.35, 0.04, 1.01, 0.11, 1.93, 0.01, 0.21, 0.15, 0.03, 0.56, 0.05, 0.04, 1.17, 0.0, 0.01], "other_optical_frequencies_cm-1": [92, 170, 177, 227, 229, 260, 272, 330, 336, 485, 524, 556, 599, 651, 677], "highest_polar_longitudinal_frequency_cm-1": 675}, "structure": {"cell": {"a": 4.65, "c": 9.289}, "sites": [["Fe", "2a", 0, 0, 0], ["Pd", "2a", 0, 0, 0.331], ["Te", "2a", 0, 0, 0.6654], ["O", "4c", 0.1872, 0.1872, 0.8271], ["O", "4c", 0.1944, 0.1944, 0.508], ["O", "4c", 0.2044, 0.2044, 0.1592]], "relaxed_in": "r²SCAN+U (U = 2.5 eV on Fe)", "starting_structure": "a calculated one from the Alexandria database"}, "ground_state": {"method": "r²SCAN+U", "program": "dft", "energy_above_hull_meV_per_atom": 25, "magnetic_order": "ferrimagnetic"}, "notes_on_the_results": {"notes": ["In r²SCAN+U the gap is under 0.3 eV, so the crystal was relaxed again in PBEsol+U, with a U of 3.5 eV on Fe and 3.5 eV on Pd. These results are for that crystal, and the structure that is given is the one from which it began. The new cell is 0.1% larger, and its gap on the k-mesh is 0.38 eV.", "The k-mesh may be coarse for the vibrations. It wasn't refined further, since a small error in their forces would change the static permittivity by under 4%.", "The least direct gap is only 0.40 eV in PBEsol+U, whose gaps are usually too narrow, so the electronic permittivity and the figures that grow with it may be too large. In our tests r²SCAN's ε∞ was 7% above measurement in GaAs, but 29% in Cu₂O, whose band edge has d states.", "Of the 8.72 that the ions add to the mean permittivity, 1.93 comes from the vibration at 449 cm⁻¹ (kinetic energy 80% O), 1.17 from that at 591 cm⁻¹ (92% O) and 1.01 from that at 300 cm⁻¹ (33% Te, 26% O, 24% Fe and 17% Pd). The lowest vibration that adds 0.1 or more is at 208 cm⁻¹ (46% O and 44% Fe), and adds 0.91. The polar vibrations' mean frequency, weighted by what each adds and taken over inverse squares, is 305 cm⁻¹.", "The lowest optical vibration's kinetic energy is 100% O, and the highest one's 99% O.", "With so narrow a gap the electronic permittivity can be far off.", "A separate calculation in HSE06, on the structure that is given, gave a mean electronic permittivity of 6.51. HSE06 was usually the nearer to measurement in our tests on magnets, so this record's electronic permittivity and indices may be too high by more than its known error says. But with so narrow a gap HSE06's can be far off too.", "The remaining notes are on the crystal's structure and ground state.", "A distortion to a lower symmetry strains the crystal by up to 1.3% and shifts atoms by up to 0.08 Å, which is averaged out in the structure that is given.", "The crystal has moments on Pd, which has no U, and in our tests on such compounds so narrow a gap in r²SCAN+U was typically a seventh of HSE06's."]}, "run_times": {"this_property": ["PBEsol+U single point, 6 runs (36 atoms, 24 k-points, spin-polarised): 51 to 90 s each on 4 vCPUs (Intel Xeon), summing to 7.4 min.", "PBEsol+U single point, 3 runs (spin-polarised): from 18 s (18 atoms, 180 k-points) to 59 s (36 atoms, 96 k-points) on 16 vCPUs, summing to 2.0 min.", "PBEsol+U search for the lowest filling of the orbitals (36 atoms, 8 k-points, spin-polarised, light settings): 2.0 min on 4 vCPUs (Intel Xeon).", "PBEsol+U relaxation (36 atoms, 48 k-points, spin-polarised, 7 steps): 1.8 min on 16 vCPUs (Intel Xeon).", "PBEsol+U single point with band energies, 3 runs (18 atoms, 180 k-points, spin-polarised): from 39 s (bands at 15 k-points) to 60 s (bands at 192 k-points) on 16 vCPUs (Intel Xeon), summing to 2.3 min.", "PBEsol+U DFPT Γ-point phonons, permittivity and Born charges with their ground state (18 atoms, 180 k-points, further k-points of its own for the field's response, spin-polarised): 9.4 min on 16 vCPUs (Intel Xeon).", "Together these used 4.7 vCPU-hours."]}}